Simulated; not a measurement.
{"formula": "Ge2SiF8", "space_group": "C2/m", "property": "Bader charges", "method": {"name": "r²SCAN+rVV10, with Bader's analysis of the density", "program": "our DFT code", "known_error": "In our tests on over 100 crystals, our DFT code's and VASP's mean charges of an element differed by 0.01 e in the median, and by about 0.3 e at most, in perchlorates, where our DFT code's match a calculation with all the electrons."}, "notes": ["Sites are numbered by element in the order of the structure's list, and are given only where an element's atoms differ by 0.05 e or more.", "A Bader charge is not an oxidation state: in a salt it's usually smaller, and in an alloy it also counts how the atoms share the space.", "Our own script averages the atoms' charges, and gives any maximum of the density on a bond between two like atoms of a non-metal or metalloid to those atoms.", "The remaining notes are on the crystal's structure and ground state.", "The gap of a halide in r²SCAN+rVV10 is typically 25 to 35% too narrow, by our tests."], "structure": {"cell": {"a": 9.039, "b": 6.758, "c": 6.202, "beta": 122.6}, "sites": [["Ge", "4i", 0.308, 0, 0.7526], ["Si", "2a", 0, 0, 0], ["F", "4i", 0.0684, 0, 0.7957], ["F", "4i", 0.4239, 0, 0.1121], ["F", "8j", 0.1511, 0.1767, 0.1808]], "relaxed_in": "r²SCAN+rVV10", "starting_structure": "a calculated one from the Alexandria database"}, "values": {"mean_charges_e": {"Ge": 1.59, "Si": 3.41, "F": -0.83}, "charges_of_unlike_sites_e": {"F1": -0.86, "F2": -0.74, "F3": -0.85}, "mean_basin_volumes_Å3": {"Ge": 17.1, "Si": 2.3, "F": 14.1}}, "ground_state": {"method": "r²SCAN+rVV10", "program": "our DFT code", "energy_above_hull_meV_per_atom": 38, "magnetic_order": "none"}, "notes_on_the_results": {"notes": ["The basins leave out 6% of the cell, where the density is under 0.001 electrons per bohr³."]}, "run_times": {"this_property": ["Our DFT code, r²SCAN+rVV10 single point with Bader charges (11 atoms, 240 k-points): 13 s on 16 vCPUs (AMD EPYC)."]}}